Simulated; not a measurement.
{"formula": "Au2InSn", "space_group": "Pmmn", "property": "surface energy and work function", "of": {"face": "(0 1 1)", "termination": "In, with 2 Au at 0.37 Å beneath it as cut"}, "method": {"name": "r²SCAN on a slab", "program": "dft", "known_error": "In our r²SCAN tests, work functions were 0.2 eV too low on average and up to 0.7 (37 faces of 16 crystals), and five elements' mean surface energies within 21% of measurement; compounds' are untested."}, "notes": ["The surface stress is rough: in our test on one face of a metal, it went from 0.8 to 1.9 N/m with the mesh and the thickness.", "The cut breaks 9.9 Au–In (2.86 Å), 5.0 Au–Au (2.80 Å) and 5.0 Au–Sn (2.86 Å) bonds per nm², for the two new faces together.", "The slab is bare and stoichiometric. A learned potential (PET-OMat) chose its cut and starting positions, from which r²SCAN relaxed it. A reconstruction may have been missed, and no other thickness was tried.", "The values leave out spin–orbit coupling."], "values": {"surface_energy_J_per_m2": 0.8, "work_function_eV": 4.57, "tensile_surface_stress_averaged_over_directions_N_per_m": 1.4, "outer_atoms_move_out_from_slab_middle_A": {"In": 0.01}}, "structure": {"origin_choice": 2, "cell": {"a": 4.337, "b": 5.628, "c": 7.375}, "sites": [["Au", "4e", 0.25, 0.5017, 0.2493], ["In", "2a", 0.25, 0.25, 0.584], ["Sn", "2b", 0.25, 0.75, 0.9104]], "relaxed_in": "r²SCAN", "starting_structure": "a calculated one from the Alexandria database", "slab": {"atoms": 24, "thickness_A": 13.4, "surface_cell": {"a": 4.34, "b": 9.28, "gamma": 90.0}}}, "ground_state": {"method": "r²SCAN", "program": "dft", "energy_above_hull_meV_per_atom": 0, "magnetic_order": "none"}, "notes_on_the_results": {"notes": ["Another cut of this face gives 0.77 J/m².", "The remaining notes are on the crystal's structure and ground state.", "The crystal's relaxation began in space group P2_1/m with 8 atoms in the primitive cell, and ended within 0.03 Å of the higher symmetry of space group Pmmn."]}, "run_times": {"this_property": ["The learned potential PET-OMat, first guess at the structure, which DFT may not use (8 atoms): 7 s on 4 vCPUs (AMD EPYC).", "The learned potential PET-OMat, screening and relaxations of candidate slabs, 3 runs (at most 112 atoms): from 58 s (1 face) to 3.2 min (14 faces) on 16 vCPUs, summing to 5.2 min.", "r²SCAN relaxation in a fixed cell, 6 runs (cell with vacuum): from 24 s (16 atoms, 63 k-points, 4 steps) to 4.0 min (48 atoms, 25 k-points, 5 steps) on 16 vCPUs (Intel Xeon), summing to 8.2 min.", "r²SCAN single point, 10 runs: from 25 s (8 atoms, 1,170 k-points) to 6.1 min (48 atoms, 49 k-points, cell with vacuum) on 16 vCPUs (Intel Xeon), summing to 14 min.", "Together these used 7.2 vCPU-hours.", "These runs were for 6 cuts of its faces together."]}}